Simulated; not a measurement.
{"material": "amorphous Y₆₆Ti₂₃Si₁₁ oxide", "family": "amorphous high-κ oxides", "design": {"base": "Y", "second": "Ti", "second_percent": 23, "third": "Si", "third_percent": 11, "fourth": null, "fourth_percent": 0, "nitrogen": 0}, "nominal_atomic_percent": {"O": 62.55, "Si": 4.12, "Ti": 8.61, "Y": 24.72}, "method": "One cell of this glass, which learned potentials quenched from the melt and DFT then relaxed. One cell's values scatter about the glass's. Springs kept the hot anions from pairing. So fast a quench leaves more disorder than a real glass has, and the composition may really crystallise or unmix. VASP then calculated the cells in r²SCAN+rVV10 at one k-point, without spin. A cell counts as relaxed if no force is over 0.15 eV/Å. A learned potential proposes how the ions follow a strain or a field, and directions in which it slides are pinned. That can leave one cell's modulus a fifth too high. The moduli are Voigt's averages, an upper bound. Neighbours are counted within 1.32 times the cation's usual distance to its three nearest anions, and their means are over the cations. The mean bond length averages each kind of bond's median. The formation energy is from the elements' crystals and molecules, whose runs had their own cutoff and k-meshes, with no correction. The electrons' responses are plain r²SCAN's. The spectrum is of independent electrons on a finer mesh, with the empty bands raised by HSE06's shift. Tauc's line is fitted where α is 30,000 to 200,000 per cm, and no gap is given where it ends well below the cells' lowest transitions. The index is at 633 nm, from ε∞ in a finite field, with that spectrum's dispersion.", "check_against_measurements": {"summary": "Against measurements on dense films and bulk glasses of oxides and oxynitrides, this method's mean error, and its root-mean-square error in a change, were: density 1% low and 5% (45 cases); Young's modulus 18% low and 21% (29 cases); index 1% high and 3% (34 cases); dielectric constant κ 3% low and 37% (76 cases); Tauc gap 13% low and 23% (31 cases, and 1 with no value). Over amorphous materials of all sorts, they were 1% high and 2% for 50 bond lengths, and 1% high and 13% for 53 coordination numbers. No formation energy or thermal conductivity was compared.", "properties": {"density": {"bar": "met", "least_change_taken_as_resolved": "12%"}, "Young's modulus": {"bar": "missed, with an error in a change of 21% (23% among films), against a bar of 11% and 64% for predicting no change", "least_change_taken_as_resolved": "26%"}, "refractive index": {"bar": "missed, with an error in a change of 4.1% among films, against a bar of 3.5% and 19% for predicting no change", "least_change_taken_as_resolved": "7%"}, "dielectric constant κ": {"bar": "missed, with an error in a change of 37% (45% among films), against a bar of 15% and 90% for predicting no change", "least_change_taken_as_resolved": "57%"}, "Tauc gap": {"bar": "missed, with an error in a change of 23%, against a bar of 9% and 39% for predicting no change", "least_change_taken_as_resolved": "26%"}, "mean bond length": {"bar": "missed, with an error in a change of 2.7% among films, against a bar of 2% and 22% for predicting no change", "least_change_taken_as_resolved": "4%"}, "mean coordination number": {"bar": "missed, with an error in a change of 13% (15% among films), against a bar of 10% and 69% for predicting no change", "least_change_taken_as_resolved": "17%"}}}, "atoms_in_the_cell": {"O": 60, "Si": 4, "Ti": 8, "Y": 24}, "density_g_per_cm3": 4.765, "youngs_modulus_gpa": 96.13, "mean_coordination": 6.083, "mean_bond_length_angstrom": 2.182, "formation_energy_ev_per_atom": -3.658, "static_dielectric_constant": 19.03, "refractive_index": 2.02, "tauc_gap_ev": 4.913, "bulk_modulus_gpa": 81.192, "shear_modulus_gpa": 36.897, "electronic_dielectric_constant": 3.948, "hse06_gap_between_levels_at_gamma_ev": 4.581, "failures": [], "structure_from_the_learned_potential": {"cubic_cell_side_angstrom": 10.809, "positions_angstrom": {"O": [[5.717, 6.796, 5.227], [7.601, 9.55, 9.431], [3.205, 3.012, 1.802], [2.833, 0.635, 0.176], [2.12, 1.278, 5.394], [2.364, 0.585, 8.357], [10.549, 5.273, 10.808], [2.649, 7.558, 5.051], [0.74, 9.998, 6.358], [1.93, 4.194, 5.543], [0.14, 8.165, 1.235], [2.665, 8.709, 0.474], [2.306, 3.306, 9.896], [2.162, 5.511, 1.196], [4.617, 1.94, 5.2], [3.253, 5.986, 9.541], [4.099, 10.25, 6.358], [7.925, 1.258, 9.933], [8.404, 10.685, 4.362], [8.864, 2.662, 1.366], [4.347, 5.047, 6.921], [4.312, 9.697, 9.472], [9.853, 8.254, 8.146], [9.702, 5.251, 5.946], [10.348, 2.459, 10.084], [5.488, 4.691, 9.318], [5.924, 3.524, 1.315], [0.509, 10.517, 10.302], [5.923, 10.199, 1.383], [0.276, 3.15, 7.535], [7.162, 3.159, 6.648], [0.928, 5.928, 8.152], [7.467, 8.523, 6.965], [7.832, 5.227, 1.769], [3.98, 7.499, 7.238], [6.415, 4.366, 3.937], [4.929, 2.071, 10.249], [1.735, 8.497, 8.832], [3.97, 2.441, 7.838], [8.384, 6.491, 4.151], [6.074, 10.045, 4.189], [4.198, 7.916, 2.699], [8.092, 3.723, 9.76], [10.374, 7.774, 5.403], [8.574, 7.328, 10.482], [3.754, 5.352, 3.89], [0.695, 2.79, 3.119], [0.648, 10.536, 3.668], [5.365, 6.301, 0.903], [8.636, 2.967, 4.131], [5.938, 7.39, 9.181], [6.451, 0.543, 7.799], [10.369, 1.246, 5.475], [8.854, 10.518, 1.721], [3.345, 0.15, 2.809], [6.727, 1.617, 2.876], [8.056, 5.906, 8.106], [9.08, 0.234, 7.808], [0.067, 5.972, 3.54], [7.473, 8.171, 2.308]], "Si": [[7.741, 0.169, 8.706], [0.827, 0.292, 5.173], [9.87, 6.391, 4.771], [8.804, 2.51, 10.58]], "Ti": [[4.649, 6.217, 8.483], [4.053, 6.289, 5.552], [3.278, 1.792, 9.619], [7.231, 9.945, 2.707], [3.634, 1.15, 6.493], [8.212, 7.731, 8.512], [7.268, 3.499, 2.551], [2.503, 9.841, 9.67]], "Y": [[7.107, 5.629, 10.505], [6.899, 1.553, 5.047], [4.097, 4.513, 0.428], [0.201, 1.096, 8.391], [10.698, 3.416, 5.215], [2.3, 6.707, 2.992], [9.187, 9.546, 6.053], [0.929, 3.623, 1.01], [1.615, 10.258, 1.657], [9.942, 4.735, 8.636], [4.878, 1.355, 1.576], [9.497, 9.407, 0.016], [5.463, 9.154, 7.699], [6.109, 6.444, 3.013], [2.975, 3.091, 3.951], [9.376, 6.705, 1.865], [1.272, 7.821, 6.88], [4.914, 8.462, 0.526], [6.21, 2.808, 8.532], [1.32, 6.85, 10.352], [9.601, 1.264, 3.096], [4.075, 9.506, 4.18], [7.371, 5.124, 5.82], [2.287, 4.233, 7.676]]}}, "structure_relaxed_by_dft": {"cubic_cell_side_angstrom": 10.774, "positions_angstrom": {"O": [[5.609, 6.902, 5.165], [7.448, 9.518, 9.459], [3.243, 3.007, 1.768], [2.916, 0.634, 0.192], [2.091, 1.303, 5.413], [2.414, 0.571, 8.323], [10.556, 5.148, 10.507], [2.646, 7.559, 4.948], [0.706, 10.004, 6.414], [1.996, 4.23, 5.464], [0.142, 8.074, 1.182], [2.7, 8.695, 0.475], [2.296, 3.265, 9.84], [2.103, 5.461, 1.153], [4.618, 1.908, 5.18], [3.208, 5.875, 9.443], [3.994, 10.159, 6.308], [7.791, 1.258, 9.913], [8.401, 10.614, 4.348], [8.877, 2.648, 1.319], [4.515, 5.024, 6.838], [4.347, 9.67, 9.407], [9.763, 8.233, 8.484], [9.604, 5.166, 5.974], [10.313, 2.298, 10.004], [5.497, 4.672, 9.295], [6.003, 3.606, 1.31], [0.612, 10.483, 10.292], [5.872, 10.203, 1.415], [0.35, 3.114, 7.449], [7.218, 3.184, 6.616], [0.951, 5.927, 7.972], [7.457, 8.471, 6.996], [7.909, 5.26, 1.879], [3.848, 7.408, 7.208], [6.443, 4.345, 3.987], [4.94, 2.133, 10.211], [1.74, 8.468, 8.82], [3.984, 2.444, 7.79], [8.314, 6.613, 4.308], [6.045, 10.146, 4.244], [4.131, 7.924, 2.618], [8.111, 3.684, 9.661], [10.346, 7.716, 5.6], [8.372, 7.344, 10.629], [3.79, 5.372, 3.783], [0.717, 2.71, 3.056], [0.68, 10.437, 3.691], [5.338, 6.272, 0.866], [8.667, 2.93, 4.053], [5.874, 7.367, 9.116], [6.428, 0.531, 7.698], [10.312, 1.246, 5.436], [8.833, 10.35, 1.714], [3.345, 0.276, 2.857], [6.775, 1.62, 2.846], [7.976, 5.899, 8.135], [9.049, 0.171, 7.879], [0.006, 6.025, 3.608], [7.239, 8.153, 2.434]], "Si": [[7.653, 0.147, 8.702], [0.817, 0.287, 5.18], [9.809, 6.382, 4.883], [8.784, 2.46, 10.498]], "Ti": [[4.645, 6.154, 8.442], [3.997, 6.244, 5.478], [3.298, 1.779, 9.575], [7.175, 9.954, 2.736], [3.63, 1.129, 6.472], [8.085, 7.695, 8.614], [7.343, 3.519, 2.588], [2.532, 9.79, 9.669]], "Y": [[7.137, 5.504, 10.567], [6.897, 1.572, 5.038], [4.079, 4.488, 0.385], [0.254, 1.054, 8.288], [10.689, 3.412, 5.147], [2.234, 6.711, 2.905], [9.134, 9.501, 6.075], [0.882, 3.585, 0.908], [1.675, 10.276, 1.658], [9.896, 4.73, 8.433], [4.913, 1.405, 1.549], [9.548, 9.355, 10.67], [5.401, 9.088, 7.607], [5.94, 6.35, 2.994], [2.968, 3.0, 3.886], [9.168, 6.976, 2.067], [1.432, 7.829, 6.838], [4.992, 8.451, 0.483], [6.206, 2.807, 8.467], [1.258, 6.782, 10.252], [9.583, 1.208, 3.049], [4.082, 9.485, 4.125], [7.222, 5.216, 5.898], [2.311, 4.22, 7.62]]}}, "run_times": ["melt and quench on the learned potential PET-MAD-S 1.6 (with VASP's single points, to correct its pressure), 6 runs (96 to 99 atoms): 4,141 to 8,368 s each on 4 vCPUs (AMD EPYC, Intel Xeon).", "r²SCAN+rVV10 relaxation in VASP, 6 runs (96 to 99 atoms): 220 to 1,738 s each on 16 vCPUs (AMD EPYC, Intel Xeon).", "r²SCAN response to a field in VASP, 4 runs (96 to 99 atoms): 1,074 to 2,203 s each on 16 vCPUs (AMD EPYC).", "r²SCAN+rVV10 force constants in VASP, 4 runs (96 to 99 atoms): 325 to 1,198 s each on 16 vCPUs (AMD EPYC).", "r²SCAN+rVV10 elastic constants in VASP, 6 runs (96 to 99 atoms): 727 to 1,375 s each on 16 vCPUs (AMD EPYC, Intel Xeon).", "HSE06 levels in VASP, 4 runs (96 to 99 atoms): 217 to 268 s each on 16 vCPUs (AMD EPYC, Intel Xeon).", "r²SCAN optical spectrum in VASP, 4 runs (96 to 99 atoms): 379 to 1,128 s each on 16 vCPUs (AMD EPYC, Intel Xeon)."]}